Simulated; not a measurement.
{"formula": "Mo2O4(PO4)", "space_group": "P2_12_12_1", "property": "magnetic ground state among collinear orders", "method": {"name": "r²SCAN+U (U = 2.7 eV on Mo)", "program": "dft", "known_error": "On oxides and halides with a U in our tests, it told rightly whether a magnet has a net moment or is an antiferromagnet in 158 of 184, missed measured ordered moments by 0.3 μB on average, and gave an order to 10 of 11 that really have none. Its competing phases and elements may have used any of our builds. Put on one zero, their energies agreed within 0.13 meV per atom in nine of ten, but about one magnetic run in fifty ended in another state."}, "notes": ["The moments are spins alone, and a site's is that within a sphere whose radius is about 0.4 of its atom's shortest bond. That holds only a third to three quarters of a 4d or 5d ion's spin.", "A label such as Mo2 counts that element's sites, in the structure's order.", "The polarisation is averaged over about 0.1 eV.", "A U can give moments to a compound with one d electron that really has none, as it does the metal SrVO₃, and VO₂, whose ions really pair."], "caution": "Some of these results are doubtful; see the notes after them.", "structure": {"cell": {"a": 5.272, "b": 6.573, "c": 17.362}, "sites": [["Mo", "4a", 0.2391, 0.0903, 0.0444], ["Mo", "4a", 0.2423, 0.7441, 0.8733], ["P", "4a", 0.2278, 0.4519, 0.1882], ["O", "4a", 0.0227, 0.8951, 0.099], ["O", "4a", 0.0308, 0.5557, 0.9146], ["O", "4a", 0.0351, 0.0476, 0.3195], ["O", "4a", 0.0463, 0.7251, 0.4937], ["O", "4a", 0.0646, 0.4009, 0.6634], ["O", "4a", 0.2281, 0.6057, 0.7723], ["O", "4a", 0.2402, 0.2585, 0.1388], ["O", "4a", 0.244, 0.9083, 0.9589]], "relaxed_in": "r²SCAN+U (U = 2.7 eV on Mo)", "starting_structure": "a calculated one from the Materials Project"}, "values": {"magnetic_order": "ferromagnetic", "kind_of_order_is_decided_in_this_method": false, "net_moment_μB_per_formula_unit": 1.0, "magnetisation_T": 0.077, "site_moments_μB": {"Mo2": 0.22, "Mo1": 0.5, "O4": -0.12, "O8": -0.09, "O1": -0.07, "O2": -0.08}, "spin_polarisation_at_fermi_level_percent": 100, "whole_band_gap_of_the_insulating_spin_eV": 1.97, "list_of_orders": [{"order": "parallel spins", "energy_meV_per_magnetic_atom": 0}, {"order": "spins opposed in none of the Mo1–Mo1 pairs at 5.42 Å and all of the Mo1–Mo2 pairs at 5.81 Å", "energy_meV_per_magnetic_atom": 0.7}, {"order": "parallel spins (0.2 to 0.5 μB on only half of the Mo)", "energy_meV_per_magnetic_atom": 52}]}, "ground_state": {"method": "r²SCAN+U", "program": "dft", "energy_above_hull_meV_per_atom": 22}, "notes_on_the_results": {"notes": ["By their coarse meshes of k-points, the list's energies can be several meV off.", "The crystal's relaxation began in space group P2_1 with 44 atoms in the primitive cell, and ended within 0.03 Å of the higher symmetry of space group P2_12_12_1.", "The magnetic order is undecided, since the lowest states are too close to rank with confidence. One of them has opposed spins and no net moment, and the values are for another. The pairs that O bridges at over 140° are Mo–O–Mo at 3.71 Å (160 to 163°) and 3.74 Å (165 to 177°).", "This is the lowest state found from 44 collinear starts. The list's distances and energies, per magnetic atom, are from rougher runs with fewer k-points, on the structure relaxed from parallel spins. With the two compared states relaxed and with the full k-points, the best other state lies 0.5 meV per magnetic atom higher. The list leaves out further states, from +59 up. The atoms that count as magnetic here are half of the Mo.", "The electrons with a U may settle in several states, and this is the lowest that a search found in this cell.", "The ground state's Fermi level lies about 1.1 eV above a gap of about 0.4 eV, with 4 electrons between them for every 44 atoms. It is a half-metal, with its gap in the minority spin.", "The crystal comes out as a metal with its U, which suits insulators: a U favours moments, and an order of charges or orbitals that would open a gap can be missed."]}}